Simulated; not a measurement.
{"formula": "BaAcBS4", "space_group": "P2_1/m", "property": "relaxed structure and formation energy", "method": {"name": "r²SCAN", "program": "dft", "known_error": "On compounds other than oxides and halides in our tests, it missed measured formation enthalpies by 0.06 eV per atom and volumes by 1.6% on average."}, "notes": ["A learned potential took the relaxation's first steps, and DFT finished it. No distortion of lower symmetry was looked for, except any that an order of spins or orbitals brings, so the crystal may be unstable against one.", "The values with spin–orbit coupling rest on a further run, with no atom moved. All the others leave it out.", "The hull is built from a list of measured and predicted phases of these elements, in the same method. Most of those were relaxed by a learned potential and then loosely by DFT, which in a few left the potential's cell as it was.", "A label such as S1 counts that element's sites, in the structure's order.", "Our list of phases has no other structure of this formula, so none was compared.", "Actinium has no stable isotope, so this crystal is radioactive.", "The gap in r²SCAN is typically 20 to 30% too narrow, by our tests."], "values": {"formation_energy_eV_per_atom": -1.852, "energy_above_hull_meV_per_atom": 9, "cohesive_energy_eV_per_atom": 5.22, "band_gap_eV": 2.94, "gap_is_direct": false, "least_direct_gap_eV": 3.03, "density_g_per_cm3": 4.92, "volume_Å3_per_atom": 24.26, "magnetic_order": "none", "formation_energy_with_spin_orbit_eV_per_atom": -1.85, "band_gap_with_spin_orbit_eV": 2.91, "least_direct_gap_with_spin_orbit_eV": 3.02, "dimensions_of_bonding": 3, "is_polar": false, "nearest_neighbours_Å": {"B–S": 1.93, "Ac–S": 2.94, "Ba–S": 3.18}, "neighbours": {"Ba": "8 S at 3.18 to 3.47 Å", "Ac": "9 S at 2.94 to 3.38 Å", "B": "4 S (2 at 1.93, 1 at 1.95 and 1 at 2.01 Å)", "S1": "1 B at 2.01 Å, 4 Ac (1 at 3.01, 2 at 3.36 and 1 at 3.38 Å) and 1 Ba at 3.47 Å", "S2": "1 B at 1.95 Å, 1 Ac at 2.94 Å and 3 Ba (1 at 3.24 and 2 at 3.36 Å)", "S3": "1 B at 1.93 Å, 2 Ac at 3.06 and 3.08 Å and 2 Ba at 3.18 and 3.24 Å"}, "shortest_distances_of_other_pairs_Å": {"Ac–B": 3.34, "Ba–B": 3.68}, "lowest_mixture_of_other_formulas": [{"formula": "AcBS3", "space_group": "Pna2_1", "share_of_atoms": 0.397, "formation_energy_eV_per_atom": -1.6, "structure_is_by_analogy": true}, {"formula": "Ba7B4S13", "space_group": "C2/c", "share_of_atoms": 0.381, "formation_energy_eV_per_atom": -1.745, "structure_is_from": "the Materials Project"}, {"formula": "BaAc2S4", "space_group": "I-42d", "share_of_atoms": 0.222, "formation_energy_eV_per_atom": -2.529, "structure_is_by_analogy": true}], "energy_above_that_mixture_meV_per_atom": 9}, "structure": {"cell": {"a": 6.27, "b": 6.53, "c": 8.736, "beta": 108.28}, "sites": [["Ba", "2e", 0.203, 0.25, 0.4242], ["Ac", "2e", 0.2798, 0.25, 0.9561], ["B", "2e", 0.6933, 0.25, 0.7912], ["S", "2e", 0.8425, 0.25, 0.0316], ["S", "2e", 0.8933, 0.25, 0.6594], ["S", "4f", 0.496, 0.5102, 0.2562]], "relaxed_in": "r²SCAN", "before_relaxation": {"source": "a calculated one from the Alexandria database", "space_group": "P2_1/m", "cell": {"a": 6.299, "b": 6.534, "c": 8.773, "beta": 107.85}, "sites": [["Ba", "2e", 0.2069, 0.25, 0.4264], ["Ac", "2e", 0.2786, 0.25, 0.9558], ["B", "2e", 0.6959, 0.25, 0.7939], ["S", "2e", 0.8419, 0.25, 0.031], ["S", "2e", 0.895, 0.25, 0.661], ["S", "4f", 0.4937, 0.5106, 0.2534]]}}, "notes_on_the_results": {"notes": ["Through its 8 S, Ba shares faces with 2 Ac, edges with 4 Ba, 2 Ac and 3 B, and corners with 2 Ba, 5 Ac and 2 B. Through its 9 S, Ac shares faces with 2 Ba, 2 Ac and 1 B, edges with 2 Ba, 2 Ac and 3 B, and corners with 5 Ba and 4 Ac. Through its 4 S, B shares a face with 1 Ac, edges with 3 Ba and 3 Ac, and corners with 2 Ba.", "The formation energy is relative to bcc Ba, fcc Ac, α-rhombohedral B and orthorhombic S₈.", "No moments survive from a start with parallel spins.", "The band gap is indirect, from Γ to a point near k = (0.33, 0, 0). The least direct gap lies at a point near k = (0.27, 0, 0.02). Here k is in the reciprocal axes of the conventional cell."]}, "run_times": {"relaxation_and_ground_state": ["The learned potential PET-MAD, first guess at the structure, which DFT may not use (14 atoms): 12 s on 4 vCPUs (AMD EPYC).", "r²SCAN single point, 2 runs (14 atoms): 13 s (24 k-points) and 44 s (30 k-points, spin-polarised) on 4 vCPUs (Intel Xeon).", "r²SCAN single point (14 atoms, 120 k-points): 9 s on 16 vCPUs (Intel Xeon).", "r²SCAN relaxation (14 atoms, 30 k-points, 7 steps): 26 s on 16 vCPUs (Intel Xeon).", "r²SCAN single point with band energies, 2 runs (14 atoms, 30 k-points): 6 s (bands at 43 k-points) and 7 s (bands at 76 k-points) on 16 vCPUs (AMD EPYC).", "r²SCAN single point with band energies (14 atoms, 30 k-points, bands at 10 k-points): 20 s on 4 vCPUs (Intel Xeon).", "r²SCAN+SOC single point with band energies (14 atoms, 24 k-points, bands at 15 k-points): 32 s on 16 vCPUs (AMD EPYC).", "Together these used 27 vCPU-minutes."]}}